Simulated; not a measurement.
{"formula": "Tl2MnF8", "space_group": "P-1", "property": "relaxed structure and formation energy", "method": {"name": "r²SCAN+U (U = 1.7 eV on Mn)", "program": "our DFT code", "known_error": "On oxides and halides with a U in our tests, it missed measured formation enthalpies by 0.03 eV per atom and volumes by 1% on average. Its competing phases and elements may have used any of our builds. Put on one zero, their energies agreed within 0.13 meV per atom in nine of ten, but about one magnetic run in fifty ended in another state."}, "notes": ["A learned potential took the relaxation's first steps, and DFT finished it. No distortion of lower symmetry was looked for, except any that an order of spins or orbitals brings, so the crystal may be unstable against one.", "The values with spin–orbit coupling rest on a further run, with no atom moved and the spins started along c. All the others leave it out. In our tests on six compounds, our DFT code and VASP differed by 0.01 eV per atom on average in the coupling's effect on the formation energy.", "The hull is built from a list of measured and predicted phases of these elements, in the same method. Most of those were relaxed by a learned potential and then loosely by DFT, which in a few left the potential's cell as it was.", "The energies of the metals with a U, and of O₂, F₂ and Cl₂, each have a shift that is fitted to measured formation enthalpies.", "In our tests on fluorides of Cr and Co, the method favoured the metal's higher valence by about 0.2 eV per metal atom, which bears on the energy above the hull.", "A label such as F1 counts that element's sites, in the structure's order.", "The formation energy is relative to hcp Tl, Mn's fitted energy and F₂'s fitted energy.", "Our list of phases has no other structure of this formula, so none was compared.", "r²SCAN+U can choose the wrong magnetic order, or give one to a crystal that really has none."], "caution": "Some of these results are doubtful; see the notes after them.", "structure": {"cell": {"a": 4.418, "b": 5.735, "c": 6.626, "alpha": 71.16, "beta": 83.94, "gamma": 77.74}, "sites": [["Tl", "2i", 0.1748, 0.6701, 0.6402], ["Mn", "1a", 0, 0, 0], ["F", "2i", 0.1589, 0.9576, 0.3269], ["F", "2i", 0.1705, 0.317, 0.8762], ["F", "2i", 0.2888, 0.4035, 0.4333], ["F", "2i", 0.3449, 0.791, 0.8721]], "relaxed_in": "r²SCAN+U (U = 1.7 eV on Mn)", "before_relaxation": {"source": "a calculated one from the Alexandria database", "space_group": "P-1", "cell": {"a": 4.549, "b": 5.837, "c": 6.671, "alpha": 71.04, "beta": 84.64, "gamma": 79.01}, "sites": [["Tl", "2i", 0.179, 0.6685, 0.6373], ["Mn", "1a", 0, 0, 0], ["F", "2i", 0.1596, 0.9583, 0.3276], ["F", "2i", 0.1725, 0.3201, 0.8778], ["F", "2i", 0.2853, 0.4085, 0.4306], ["F", "2i", 0.3387, 0.7971, 0.8676]]}}, "values": {"formation_energy_eV_per_atom": -2.224, "energy_above_hull_meV_per_atom": 85, "band_gap_eV": 0.0, "states_at_fermi_level_per_eV_per_atom": 0.06, "unenhanced_sommerfeld_coefficient_mJ_per_K2_per_mol_of_atoms": 0.14, "density_g_per_cm3": 6.59, "volume_Å3_per_atom": 14.1, "magnetic_order": "antiferromagnetic", "kind_of_order_is_decided_in_this_method": true, "net_moment_μB_per_formula_unit": 0.0, "formation_energy_with_spin_orbit_eV_per_atom": -2.199, "band_gap_with_spin_orbit_eV": 0.0, "states_at_fermi_level_with_spin_orbit_per_eV_per_atom": 0.06, "dimensions_of_bonding": 3, "is_polar": false, "nearest_neighbours_Å": {"Mn–F": 2.01, "Tl–F": 2.12}, "neighbours": {"Tl": "7 F at 2.12 to 2.38 Å", "Mn": "6 F (2 at 2.01, 2 at 2.02 and 2 at 2.27 Å) [MnF₆ octahedron, uneven bonds, angles 75 to 105°]", "F1": "2 Tl at 2.19 and 2.38 Å and 1 Mn at 2.27 Å", "F2": "1 Mn at 2.01 Å and 1 Tl at 2.12 Å (Mn–F–Tl 151°)", "F3": "3 Tl (2 at 2.31 and 1 at 2.34 Å)", "F4": "1 Mn at 2.02 Å and 1 Tl at 2.14 Å (Mn–F–Tl 111°)"}, "shortest_distances_of_other_pairs_Å": {"Tl–Mn": 3.43, "Tl–Tl": 3.71}, "lowest_mixture_of_other_formulas": [{"formula": "TlF3", "space_group": "Pnma", "share_of_atoms": 0.545, "formation_energy_eV_per_atom": -2.022, "structure_is_from": "the Materials Project"}, {"formula": "TlMnF4", "space_group": "C2/c", "share_of_atoms": 0.273, "formation_energy_eV_per_atom": -2.574, "structure_is_from": "the Materials Project"}, {"formula": "MnF3", "space_group": "C2/c", "share_of_atoms": 0.182, "formation_energy_eV_per_atom": -2.774, "structure_is_from": "the Materials Project"}], "energy_above_that_mixture_meV_per_atom": 85}, "notes_on_the_results": {"notes": ["The states at the Fermi level are averaged over about 0.1 eV. Its bands overlap so little that this average may be what gives it most of them, so they and the Sommerfeld coefficient are only rough.", "Through its 7 F, Tl shares edges with 3 Tl and 1 Mn, and corners with 2 Tl and 2 Mn. Through its 6 F, Mn shares edges with 2 Tl, and corners with 4 Tl.", "Occupations of the d shells' natural orbitals, out of 1 for each spin, with U = 1.7 eV on Mn: Mn, majority 1.00 × 2, 0.99, 0.98, 0.89 and minority 0.10, 0.06, 0.04, 0.02 × 2.", "The electrons with a U may settle in several states, and this is the lowest that a search found in this cell.", "Any gap is under 0.05 eV, as the valence and conduction bands touch or nearly do. They are at most 0.04 eV apart.", "With spin–orbit coupling any gap is at most 0.05 eV.", "The crystal comes out as a metal with its U, which suits insulators: a U favours moments, and an order of charges or orbitals that would open a gap can be missed."]}, "run_times": {"relaxation_and_ground_state": ["The learned potential PET-OMat, first guess at the structure, which DFT may not use (11 atoms): 7 s on 4 vCPUs (Intel Xeon).", "Our DFT code, r²SCAN+U single point, 2 runs (11 atoms, 60 k-points, spin-polarised): 13 to 16 s each on 4 vCPUs (Intel Xeon).", "Our DFT code, r²SCAN+U single point, 18 runs (spin-polarised): from 5 s (22 atoms, 24 k-points, light settings) to 62 s (22 atoms, 324 k-points) on 16 vCPUs (Intel Xeon), summing to 6.2 min.", "Our DFT code, r²SCAN+U search for the lowest filling of the orbitals, 2 runs (spin-polarised, light settings): 10 s (11 atoms, 18 k-points) and 19 s (22 atoms, 12 k-points) on 4 vCPUs (Intel Xeon).", "Our DFT code, r²SCAN+U relaxation (11 atoms, 240 k-points, spin-polarised, 8 steps): 51 s on 16 vCPUs (Intel Xeon).", "Our DFT code, r²SCAN+U single point with band energies, 2 runs (22 atoms, 324 k-points, spin-polarised): 56 s (bands at 23 k-points) and 87 s (bands at 389 k-points) on 16 vCPUs (Intel Xeon).", "Our DFT code, r²SCAN+U single point with density of states (22 atoms, 75 k-points, 600-point k-mesh for the density of states, spin-polarised): 1.8 min on 16 vCPUs (Intel Xeon).", "Our DFT code, r²SCAN+U+SOC single point with density of states (22 atoms, 75 k-points, 600-point k-mesh for the density of states): 17 min on 16 vCPUs (Intel Xeon).", "Our DFT code, r²SCAN+U+SOC single point with band energies (22 atoms, 75 k-points, bands at 16 k-points): 67 s on 16 vCPUs (Intel Xeon).", "Together these used 7.9 vCPU-hours."]}}